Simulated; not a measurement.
{"formula": "NaMnFe2(PO4)3", "space_group": "C2/c", "property": "band gap and magnetic moments under pressure", "method": {"name": "r²SCAN+U (U = 1.7 eV on Mn and 2.5 eV on Fe), from cells of slightly less and more volume with the shape and atoms relaxed, at 0 K", "program": "dft", "known_error": "In our tests of r²SCAN on nine mostly stiff crystals without moments, the gap's dE/d ln V was on average 1.0 eV from the measured one and its dE/dP 7 meV per GPa, though a soft crystal's error per GPa can be many times that, and those tests say nothing of a magnet's slopes."}, "notes": ["The remaining notes are on the crystal's structure and ground state.", "In our tests on oxides, the gap in r²SCAN with a U missed measured ones by 0.5 eV on average, and was about as often too wide as too narrow.", "r²SCAN+U can choose the wrong magnetic order, or give one to a crystal that really has none."], "structure": {"cell": {"a": 12.009, "b": 12.541, "c": 6.404, "beta": 114.04}, "sites": [["Na", "4a", 0, 0, 0], ["Mn", "4e", 0, 0.2402, 0.25], ["Fe", "8f", 0.2186, 0.3484, 0.1262], ["P", "4e", 0, 0.7848, 0.25], ["P", "8f", 0.2442, 0.391, 0.6305], ["O", "8f", 0.0469, 0.2852, 0.9674], ["O", "8f", 0.1004, 0.1403, 0.7442], ["O", "8f", 0.1203, 0.1035, 0.3151], ["O", "8f", 0.1732, 0.3356, 0.3965], ["O", "8f", 0.1913, 0.4977, 0.1247], ["O", "8f", 0.2255, 0.322, 0.8168]], "relaxed_in": "r²SCAN+U (U = 1.7 eV on Mn and 2.5 eV on Fe)", "starting_structure": "a calculated one from the Open Quantum Materials Database"}, "values": {"gap_slope_with_pressure_meV_per_GPa": -22.5, "gap_slope_with_log_volume_eV": 2.3, "least_direct_gap_slope_with_log_volume_eV": 2.3, "log_moment_slope_with_log_volume": 0.06, "hydrostatic_bulk_modulus_GPa": 102}, "ground_state": {"method": "r²SCAN+U", "program": "dft", "energy_above_hull_meV_per_atom": 0, "band_gap_eV": 1.64, "magnetic_order": "antiferromagnetic"}, "notes_on_the_results": {"notes": ["With 2% less and more volume (steps of 0.02 in ln V), and the shape and atoms relaxed, in the same magnetic order, the pressure changes by +2.10 and −1.98 GPa, which is a bulk modulus of 102 GPa. Each 1% of volume changes a by 0.52%, b by 0.31% and c by 0.20%, and the angles too.", "The r²SCAN+U gap changes by −47 meV when squeezed and by +45 meV when stretched, so dE/d ln V is 2.30 eV and dE/dP is −22.5 meV per GPa.", "The gap stays direct, so the least direct gap has nearly the same slope.", "The integral of the spin density's size, which is 0.77 μB per atom, changes by −0.12% when squeezed and by +0.12% when stretched, so d ln m/d ln V is 0.06."]}, "run_times": {"this_property": ["r²SCAN+U relaxation in a fixed cell, 11 runs (76 atoms, 60 k-points, spin-polarised): from 1.7 min (1 step) to 3.8 min (5 steps) on 16 vCPUs, summing to 32 min.", "r²SCAN+U single point with band energies, 3 runs (76 atoms, 60 k-points, bands at 28 k-points, spin-polarised): 85 s to 2.9 min each on 16 vCPUs, summing to 5.8 min.", "Together these used 10 vCPU-hours."]}}